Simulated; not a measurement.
{"formula": "HfPtAl", "space_group": "P-62c", "property": "surface energy and work function", "of": {"face": "(1 1 -2 2)", "terminations": ["Pt, with HfPt at 0.30 Å beneath it as cut", "PtAl, with Hf at 0.47 Å beneath it as cut"]}, "method": {"name": "r²SCAN on a slab", "program": "dft", "known_error": "In our r²SCAN tests, work functions were 0.2 eV too low on average and up to 0.7 (37 faces of 16 crystals), and five elements' mean surface energies within 21% of measurement; compounds' are untested."}, "notes": ["The surface stress is rough: in our test on one face of a metal, it went from 0.8 to 1.9 N/m with the mesh and the thickness.", "The slab's two sides differ, so its energy and stress are their means, and any pair of numbers is in the order of the terminations.", "The slab is bare and stoichiometric. A learned potential (PET-OMat) chose its cut and starting positions, from which r²SCAN relaxed it, with its middle held. A reconstruction may have been missed, and no other thickness was tried.", "The values leave out spin–orbit coupling."], "caution": "The crystal's structure or ground state is in some doubt; see the notes after the results.", "values": {"mean_surface_energy_J_per_m2": 1.87, "work_function_eV": [4.25, 4.49], "mean_tensile_surface_stress_averaged_over_directions_N_per_m": 2.1, "outer_atoms_move_out_from_slab_middle_A": [{"Pt": -0.26}, {"Al": -0.1, "Pt": -0.25}]}, "structure": {"cell": {"a": 7.093, "c": 7.175}, "sites": [["Hf", "6h", 0.021, 0.4137, 0.25], ["Pt", "2b", 0, 0, 0.25], ["Pt", "4f", "1/3", "2/3", 0.5292], ["Al", "6g", 0.7413, 0, 0]], "relaxed_in": "r²SCAN", "starting_structure": "a calculated one from the Materials Project", "slab": {"atoms": 90, "thickness_A": 12.6, "surface_cell": {"a": 10.09, "b": 12.28, "gamma": 90.0}}}, "ground_state": {"method": "r²SCAN", "program": "dft", "energy_above_hull_meV_per_atom": 0, "magnetic_order": "none"}, "notes_on_the_results": {"notes": ["The cut breaks 14.5 Hf–Al (3.00 to 3.15 Å), 11.3 Hf–Pt (2.78 to 2.86 Å), 8.1 Hf–Hf (3.53 to 3.60 Å), 8.1 Pt–Al (2.57 to 2.68 Å) and 1.6 Pt–Pt (3.17 Å) bonds per nm², for the two new faces together.", "The remaining notes are on the crystal's structure and ground state.", "Spin–orbit coupling takes the ground state's density of states at the Fermi level from 0.56 to 0.40 per eV per atom. So large a change may come from a sharp peak, and is then unreliable."]}, "run_times": {"this_property": ["The learned potential PET-OMat, first guess at the structure, which DFT may not use (18 atoms): 9 s on 4 vCPUs (AMD EPYC).", "The learned potential PET-OMat, screening and relaxations of candidate slabs, 3 runs (at most 112 atoms): from 60 s (1 face) to 5.0 min (12 faces) on 16 vCPUs (AMD EPYC), summing to 7.3 min.", "r²SCAN relaxation in a fixed cell, 2 runs (cell with vacuum): 41 s (36 atoms, 36 k-points, 5 steps) and 7.1 min (90 atoms, 12 k-points, 6 steps) on 16 vCPUs.", "r²SCAN relaxation in a fixed cell (36 atoms, 36 k-points, cell with vacuum, 6 steps): 4.1 min on 4 vCPUs (Intel Xeon 6975P-C).", "r²SCAN single point, 4 runs: from 40 s (18 atoms, 704 k-points) to 8.1 min (90 atoms, 30 k-points, cell with vacuum) on 16 vCPUs, summing to 12 min.", "r²SCAN single point, 2 runs: 99 s (18 atoms, 640 k-points) and 5.9 min (36 atoms, 64 k-points, cell with vacuum) on 4 vCPUs (Intel Xeon 6975P-C).", "Together these used 8.0 vCPU-hours.", "These runs were for 3 cuts of its faces together."]}}